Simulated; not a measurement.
{"formula": "TlAgAcBr5", "space_group": "C2/c", "property": "electric field gradients and quadrupole couplings", "method": {"name": "r²SCAN+rVV10", "program": "dft", "known_error": "In our tests on 74 crystals, 83 quadrupole couplings of various elements lay typically 10% from the measured ones, and within 25% four times in five, though small ones can be far off."}, "notes": ["The gradients are for atoms at rest. Vzz is the tensor's principal value of largest size. A coupling is the size of eQVzz/h, for the isotope's tabulated quadrupole moment Q (Stone, IAEA, INDC(NDS)-0833, 2021). A site's number counts its element's sites in the structure's order.", "Spin–orbit coupling is left out, which can move the gradients at and beside Tl. In our tests it moved some heavy elements' by next to nothing, and Bi's in Bi₂Se₃ by over half.", "We haven't compared a gradient at Tl and Ac with measurement, so the known error doesn't cover it.", "The remaining notes are on the crystal's structure and ground state.", "r²SCAN+rVV10 puts Cu's and Ag's filled d levels too high, so such a compound's gap is typically 1 to 2 eV too narrow, and can close.", "With spin–orbit coupling a gap in r²SCAN+rVV10 is usually too narrow, so it needn't be nearer the real one than the gap without."], "caution": "The crystal's structure or ground state is in some doubt; see the notes after the results.", "values": {"sites": {"Tl": {"Vzz_1e21_V_per_m2": 9.74, "asymmetry": 0.75}, "Ag": {"Vzz_1e21_V_per_m2": -4.57, "asymmetry": 0.09}, "Ac": {"Vzz_1e21_V_per_m2": -13.2, "asymmetry": 0.79}, "Br1": {"Vzz_1e21_V_per_m2": -8.24, "asymmetry": 0.16, "Vzz_axis": "at 86° to its shortest bond (to Ac)", "isotope": "79Br", "quadrupole_coupling_size_MHz": 61.5, "highest_NQR_line_MHz": 30.9}, "Br2": {"Vzz_1e21_V_per_m2": 10.7, "asymmetry": 0.68, "Vzz_axis": "towards a neighbouring Ag", "isotope": "79Br", "quadrupole_coupling_size_MHz": 80.0, "highest_NQR_line_MHz": 42.9}, "Br3": {"Vzz_1e21_V_per_m2": 14.4, "asymmetry": 0.62, "Vzz_axis": "towards a neighbouring Ag", "isotope": "79Br", "quadrupole_coupling_size_MHz": 108, "highest_NQR_line_MHz": 57.1}}}, "structure": {"cell": {"a": 9.043, "b": 12.493, "c": 10.415, "beta": 104.52}, "sites": [["Tl", "4e", 0, 0.3951, 0.25], ["Ag", "4e", 0, 0.6589, 0.25], ["Ac", "4a", 0, 0, 0], ["Br", "4e", 0, 0.1241, 0.25], ["Br", "8f", 0.156, 0.1935, 0.6424], ["Br", "8f", 0.1767, 0.4157, 0.9782]], "relaxed_in": "r²SCAN+rVV10", "starting_structure": "a calculated one from the Alexandria database"}, "ground_state": {"method": "r²SCAN+rVV10", "program": "dft", "energy_above_hull_meV_per_atom": 120, "magnetic_order": "none"}, "notes_on_the_results": {"notes": ["By Löwdin's projections, Br1's p orbital along the axis of Vzz holds 1.83 electrons, and the two across it 1.74 each on average; Br2's p orbital along the axis of Vzz holds 1.76 electrons, and the two across it 1.82 each on average; Br3's p orbital along the axis of Vzz holds 1.75 electrons, and the two across it 1.83 each on average. These counts move charge from anions to cations, so they compare only between sites with like neighbours, and to about 0.03 electron. In our tests an imbalance of under 0.2 electron followed the gradient poorly.", "The remaining notes are on the crystal's structure and ground state.", "The crystal's relaxation moved far from the starting structure."]}, "run_times": {"this_property": ["r²SCAN+rVV10 single point with electric field gradients (16 atoms, 81 k-points): 27 s on 16 vCPUs (Intel Xeon).", "r²SCAN+rVV10 single point (16 atoms, 81 k-points): 32 s on 16 vCPUs (Intel Xeon).", "Together these used 16 vCPU-minutes."]}}